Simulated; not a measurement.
{"formula": "Bi8Se7", "space_group": "P-3m1", "property": "Seebeck coefficient against doping and temperature", "of": {"carriers": "electrons"}, "method": {"name": "Boltzmann equation at a constant relaxation time, on HSE06's bands without spin–orbit coupling, as our own script fitted them to its levels and r²SCAN's", "program": "The DFT code and BoltzTraP2 26.3.1", "known_error": "In our tests on five undoped semimetals at 300 K, it had the wrong sign in two, and missed the measured coefficients by 8 to 79 μV/K, while it gave another, Fe₂VAl, a false gap of about 1 eV. In later tests with the DFT code on ScAs and WSi₂, whose bands overlap by over 1 eV, it had the right signs, and missed their small coefficients by up to 7 μV/K. Our only test on a doped crystal whose bands overlap by over 0.1 eV in r²SCAN was Cu₃SbSe₄, which is really a semiconductor, and there it missed measured coefficients by up to 370 μV/K. Those tests were with spin–orbit coupling."}, "notes": ["BoltzTraP2 interpolated the bands from 12 k-points that symmetry leaves distinct, and misses further points near the edges by about 29 meV.", "Each mass is that of one parabolic band with as many electrons and the same conductivity or Seebeck coefficient. Those are of the electrons alone, and count the undoped crystal's own among them.", "While one sign of carrier conducts, the coefficient depends on how the relaxation time changes with energy, and not on its length. The second set of values has scattering in proportion to the density of states, which in doped crystals missed measurements by more, nearly always falling short, and sometimes had the wrong sign.", "Doping only moves the Fermi level in the static crystal's bands, which is crude at 10²¹ per cm³. Phonon drag and polarons are left out, and whether the crystal can be so doped or so heated isn't calculated."], "caution": "Some of these results are doubtful; see the notes after them.", "structure": {"cell": {"a": 4.237, "c": 87.811}, "sites": [["Bi", "2c", 0, 0, 0.0685], ["Bi", "2c", 0, 0, 0.1356], ["Bi", "2c", 0, 0, 0.3333], ["Bi", "2c", 0, 0, 0.4004], ["Bi", "2d", "1/3", "2/3", 0.0213], ["Bi", "2d", "1/3", "2/3", 0.0883], ["Bi", "2d", "1/3", "2/3", 0.2861], ["Bi", "2d", "1/3", "2/3", 0.3532], ["Bi", "2d", "1/3", "2/3", 0.4901], ["Bi", "2d", "1/3", "2/3", 0.5571], ["Bi", "2d", "1/3", "2/3", 0.7567], ["Bi", "2d", "1/3", "2/3", 0.8216], ["Se", "1a", 0, 0, 0], ["Se", "2c", 0, 0, 0.1954], ["Se", "2c", 0, 0, 0.265], ["Se", "2c", 0, 0, 0.4603], ["Se", "2d", "1/3", "2/3", 0.1567], ["Se", "2d", "1/3", "2/3", 0.2263], ["Se", "2d", "1/3", "2/3", 0.4217], ["Se", "2d", "1/3", "2/3", 0.6169], ["Se", "2d", "1/3", "2/3", 0.6964], ["Se", "2d", "1/3", "2/3", 0.8819], ["Se", "2d", "1/3", "2/3", 0.9614]], "relaxed_in": "r²SCAN+rVV10", "starting_structure": "a calculated one from the Materials Project"}, "values": {"seebeck_coefficient_microvolt_per_K": null}, "ground_state": {"method": "r²SCAN+rVV10", "program": "dft", "energy_above_hull_meV_per_atom": 6, "magnetic_order": "none"}, "notes_on_the_results": {"notes": ["The fit to HSE06's levels misses by more than our check allows. The interpolation misses further points near the edges by about 29 meV, which is more than our check allows. So the figures are only a guide, and aren't counted as this crystal's values.", "The bands are r²SCAN's, corrected by a fit to HSE06's own levels at 12 k-points. Near the edges the fit misses a point that is left out of it by about 60 meV, on average.", "The bands have next to no gap or overlap, against next to no gap or overlap in r²SCAN. A narrow gap or an overlap can change much with the method, and these results with it. HSE06 was made self-consistent on a thin k-mesh, which can widen a narrow gap by about 0.05 eV.", "Within 0.3 eV of their bottom, the conduction bands have minima at A (one valley, shared by 2 bands), at a point near k = (0.09, 0, 0) (one valley, 0.28 eV higher) and at a point near k = (0.34, 0, 0) (6 valleys, 0.29 eV higher). Here k is in the reciprocal axes of the conventional cell. Valleys with a barrier of under 15 meV between them count as one.", "These bands leave out spin–orbit coupling, which in so large a cell could need more than the 108 GiB of memory that we gave a run. It would change the coefficient wherever it splits or moves a band's edge, and may well split the electrons', which several bands share. In the DFT code's r²SCAN, the bands have an overlap of 0.48 eV with it, and an overlap of 0.12 eV without.", "If the real crystal has a gap, even HSE06 may leave it too narrow or closed, since the structure was relaxed without one, which can move the bonds that set it.", "The undoped crystal's own electrons and holes change the coefficient by 10 μV/K or more up to 10¹⁹ per cm³ at 300 K, up to 10²⁰ at 600 K and up to 10²⁰ at 900 K, and the second set's often at heavier doping and lower temperature too. Those values, of which some even have their sign reversed, hang on the gap, and on giving electrons and holes the same relaxation time.", "The undoped values hang on the gap, and the coefficient above all on the assumption that electrons and holes have the same relaxation time. At 300, 600 and 900 K the two sets disagree even in its sign, so the bands alone don't settle it.", "The values without an axis are for grains of all orientations side by side. It can conduct under 5% as well along c as it does at best, so the coefficient there is of little use, and a few carriers of the other sign can set it.", "The highest power factor is sought among the dopings of 10¹⁷ to 10²¹ per cm³ that give the coefficient the carriers' own sign, and leave the Fermi level within 0.5 eV of the gap. At 300 and 600 K its coefficient is under 100 μV/K in size, so the carriers' own conduction of heat would leave a poor thermoelectric.", "The remaining notes are on the crystal's structure and ground state.", "The ground state's bands, in r²SCAN+rVV10, touch or overlap only slightly, and that functional can close a real gap."]}, "run_times": {"this_property": ["r²SCAN single point (45 atoms, 27 k-points): 17 s on 16 vCPUs (Intel Xeon 6975P-C).", "r²SCAN single point (45 atoms, 144 k-points): 84 s on 16 vCPUs (Intel Xeon).", "r²SCAN single point with band energies, 6 runs (45 atoms): from 51 s (100 k-points, bands at 4 k-points) to 2.2 min (81 k-points, bands at 21 k-points) on 16 vCPUs, summing to 9.8 min.", "Gaussian-process model of a hybrid's correction to the bands, 2 runs: 1 s each on 4 vCPUs (AMD EPYC).", "HSE06 single point with band energies, 2 runs (45 atoms, 16 k-points, bands at 4 k-points, light settings): 2.5 to 3.5 min each on 32 vCPUs (Intel Xeon).", "BoltzTraP2, band interpolation and Boltzmann transport (45 atoms, 38 bands, 12 irreducible k-points): 3 s on 4 vCPUs (AMD EPYC).", "BoltzTraP2, band interpolation and search for valleys (45 atoms, 38 bands, 12 irreducible k-points): 2 s on 4 vCPUs (AMD EPYC).", "Together these used 6.3 vCPU-hours."]}}